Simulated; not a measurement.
{"formula": "Ba2SrB6O12", "space_group": "R-3c", "property": "electronic permittivity and Born charges", "method": {"name": "HSE06 perturbation theory, with the ions held, on the structure from r²SCAN", "program": "dft", "known_error": "In our tests of HSE06 on 19 crystals without moments, the electronic permittivity was typically 2% from the measured one, and at worst 35% too low."}, "notes": ["The indices and the reflectance, at normal incidence, hold well below the gap and above the vibrations, and the polarisability is by Clausius and Mossotti's relation. A single permittivity is a mean over directions, and the single index and the reflectance follow from the mean electronic permittivity. The principal indices are listed lowest first, and the birefringence is their spread.", "Tensors have x along a and y in the plane of a and b, and a Born tensor is that of the atom at its site's listed position, with a row for each direction of the field. An element's sites are numbered in the structure's order.", "The structure's stability wasn't tested in HSE06.", "The remaining notes are on the crystal's structure and ground state.", "The gap in r²SCAN is typically 20 to 30% too narrow, by our tests."], "values": {"electronic_permittivity": 2.6, "refractive_index": 1.61, "principal_refractive_indices": [1.529, 1.652, 1.652], "birefringence": 0.123, "reflectance_below_the_gap": 0.055, "electronic_polarisability_Å3_per_formula_unit": 23.1, "electronic_permittivity_tensor": [[2.73, 0, 0], [0, 2.73, 0], [0, 0, 2.34]], "born_charges_e": [{"site": "Ba", "mean": 2.64, "tensor": [[2.83, 0.01, 0], [-0.01, 2.83, 0], [0, 0, 2.25]]}, {"site": "Sr", "mean": 2.5, "tensor": [[2.32, 0, 0], [0, 2.32, 0], [0, 0, 2.86]]}, {"site": "B", "mean": 2.06, "tensor": [[2.39, -0.31, -0.01], [-0.33, 2.98, 0.05], [0, 0.01, 0.8]]}, {"site": "O1", "mean": -1.78, "tensor": [[-2.37, 0.26, -0.08], [0.23, -1.64, -0.06], [-0.01, -0.13, -1.33]]}, {"site": "O2", "mean": -1.57, "tensor": [[-2.45, -0.47, 0.02], [-0.46, -1.58, 0.03], [0.02, 0.02, -0.69]]}]}, "structure": {"cell": {"a": 7.206, "c": 37.129}, "sites": [["Ba", "12c", 0, 0, 0.148], ["Sr", "6a", 0, 0, 0.25], ["B", "36f", 0.0398, 0.2146, 0.4599], ["O", "36f", 0.0063, 0.2612, 0.7954], ["O", "36f", 0.0381, 0.2077, 0.5412]], "relaxed_in": "r²SCAN", "starting_structure": "a guess, made by putting other elements into another crystal's structure, and relaxing or resizing it with learned potentials"}, "ground_state": {"method": "r²SCAN", "program": "dft", "energy_above_hull_meV_per_atom": 2, "magnetic_order": "none"}, "run_times": {"this_property": ["HSE06 single point (42 atoms, 4 k-points): 11 s on 16 vCPUs (AMD EPYC).", "HSE06 DFPT permittivity and Born charges with their ground state (42 atoms, 4 k-points, further k-points of its own for the field's response): 61 s on 16 vCPUs (AMD EPYC).", "Together these used 19 vCPU-minutes."]}}